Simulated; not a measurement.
{"material": "Pt(111) on Ga₂O₃(0001) (corundum structure)", "family": "metal films on oxides and halides", "design": {"metal": "Pt(111)", "substrate": "alpha-Ga2O3(0001)"}, "interface": "Pt(111) on Ga₂O₃(0001) (corundum structure)", "metal_structure": "fcc", "model": "A clean film on a clean face, at 0 K. It is strained to a common cell with at least six of its atoms to a layer, and never to a smaller one or a multiple of that, even where the two lattices match, so it usually meets the face at many different sites. The work of adhesion is the work to part them, or twice the metal's surface energy if that is less. The contact angle follows from it by the Young–Dupré equation.", "method": "r²SCAN+rVV10 with PAW at 450 eV, in the DFT code. The learned potential PET-MAD searched for the face's reconstruction and the film's placing, and DFT relaxed the lowest that it found, with the ceramic's lower half held and the film's outer layers rigid. There is no dipole correction. Each material's crystal and surface energy, and an insulator's band edges, were calculated once beforehand, and aren't among this design's timed runs.", "check_against_measurements": {"summary": "The work of adhesion was compared with published wetting, mostly read at second hand (Harding 1970, Ogino 1973, Li 1992, Gladkikh 2015, and others). Nearly all is of liquid drops, whose works were divided by 0.78, the median ratio of the liquids' measured tensions to the calculated surface energies. On 46 pairs, changes were 0.73 J/m² off, against 0.84 for predicting none, but changes of substrate alone were no better than predicting none, and Fe, Co and Ni on silica came out about 1 J/m² too low. So the least change is supported only for a change of metal. A single contact angle, fitted to all pairs, does better, at 0.60. Pairs that reacted in the laboratory were left out, though some are allowed here, such as Ti on MgO. The angle was not scored, and the height and the barrier are unchecked. Three pairs that were found later, on Y₂O₃ and BaTiO₃, were missed by 0.4 to 0.6 J/m², and leave those figures nearly as they are. Only 16 of the listed crystals were compared, so the rest are unchecked, as are films of Sb, Bi and compounds.", "properties": {"work of adhesion": {"bar": "missed, with an error in a change of 0.73 J/m² where at most 0.45 was allowed, and 73% of signs right where 80% were needed", "least_change_taken_as_resolved": "0.8 J/m²"}}, "failed": {"a work of adhesion's change between two substrates": "an error in a change of 0.68 J/m², against a bar of 0.45 and 0.60 for predicting no change"}}, "work_of_adhesion_J_per_m2": 1.25, "work_to_part_J_per_m2": 1.25, "work_to_part_before_sides_relax_J_per_m2": 1.64, "work_to_part_by_PET_MAD_J_per_m2": 0.76, "given_back_as_sides_relax_J_per_m2": {"film": 0.05, "ceramic": 0.34}, "contact_angle_degrees": 114, "metal_surface_energy_J_per_m2": 2.1, "ceramic_surface_energy_mean_of_both_faces_J_per_m2": 1.48, "first_layer_above_highest_ceramic_atom_angstrom": 2.15, "first_layer_to_nearest_ceramic_atom": {"Pt–Ga": {"least_angstrom": 2.46, "mean_angstrom": 2.88, "film_atoms": 13, "film_atoms_near_the_least": 6, "near_means_within_angstrom": 0.35}, "Pt–O": {"least_angstrom": 2.4, "mean_angstrom": 2.88, "film_atoms": 13, "film_atoms_near_the_least": 3, "near_means_within_angstrom": 0.35}}, "in_the_top_angstrom_of_a_cell_of_the_bare_face": "2 Ga and 3 O", "area_angstrom2": 85.7, "film_principal_strains": [-0.006, -0.006], "angle_as_laid_between_film_shortest_in_plane_bond_and_face_shortest_repeat_degrees": 13.9, "k_mesh": [3, 3, 1], "electron_barrier_with_HSE06_edges_eV": 2.7, "ceramic_HSE06_gap_on_its_mesh_eV": 4.76, "barrier_range_over_the_middle_atoms_eV": 0.24, "barrier_definition": "The bulk's HSE06 conduction edge, lined up on the electrostatic potential at the slab's middle atoms, less the slab's r²SCAN+rVV10 Fermi level. The range is the span of those atoms' line-ups. That span is between single sites of a thin, relaxed slab, and isn't the mean's error. In 173 test designs the innermost atoms alone moved the mean by at most about 0.25 eV.", "bulk_HSE06_and_r2SCAN_edges_seconds_on_16_CPUs": 32, "structure_relaxed_by_PET_MAD": {"cell_angstrom": [[9.949, 0.0, 0.0], [-4.974, 8.616, 0.0], [0.0, 0.0, 27.44]], "elements": ["Ga", "Ga", "Ga", "Ga", "O", "O", "O", "O", "O", "O", "O", "O", "O", "O", "O", "O", "Ga", "Ga", "Ga", "Ga", "Ga", "Ga", "Ga", "Ga", "O", "O", "O", "O", "O", "O", "O", "O", "O", "O", "O", "O", "Ga", "Ga", "Ga", "Ga", "Ga", "Ga", "Ga", "Ga", "O", "O", "O", "O", "O", "O", "O", "O", "O", "O", "O", "O", "Ga", "Ga", "Ga", "Ga", "Ga", "Ga", "Ga", "Ga", "O", "O", "O", "O", "O", "O", "O", "O", "O", "O", "O", "O", "Ga", "Ga", "Ga", "Ga", "Pt", "Pt", "Pt", "Pt", "Pt", "Pt", "Pt", "Pt", "Pt", "Pt", "Pt", "Pt", "Pt", "Pt", "Pt", "Pt", "Pt", "Pt", "Pt", "Pt", "Pt", "Pt", "Pt", "Pt", "Pt", "Pt", "Pt", "Pt", "Pt", "Pt", "Pt", "Pt", "Pt", "Pt", "Pt", "Pt", "Pt", "Pt", "Pt", "Pt", "Pt", "Pt", "Pt", "Pt", "Pt", "Pt", "Pt", "Pt", "Pt", "Pt", "Pt", "Pt"], "positions_angstrom": [[-0.002, 2.869, 5.5], [-2.49, 7.177, 5.5], [4.972, 2.869, 5.5], [2.485, 7.177, 5.5], [4.035, 1.371, 5.609], [1.548, 5.679, 5.609], [9.01, 1.371, 5.609], [6.523, 5.679, 5.609], [1.764, 2.808, 5.609], [-0.723, 7.116, 5.609], [6.739, 2.808, 5.609], [4.252, 7.116, 5.609], [1.656, 0.123, 5.609], [-0.831, 4.431, 5.609], [6.63, 0.123, 5.609], [4.143, 4.431, 5.609], [4.973, 8.614, 6.5], [7.46, 4.306, 6.5], [-0.002, 8.614, 6.5], [2.485, 4.306, 6.5], [2.486, 1.434, 6.855], [-0.002, 5.742, 6.855], [7.46, 1.434, 6.855], [4.973, 5.742, 6.855], [3.435, 0.001, 7.846], [0.948, 4.309, 7.846], [8.409, 0.001, 7.846], [5.922, 4.309, 7.846], [8.228, 2.973, 7.846], [5.741, 7.281, 7.846], [3.254, 2.973, 7.846], [0.767, 7.281, 7.846], [0.77, 1.33, 7.846], [-1.717, 5.638, 7.846], [5.744, 1.33, 7.846], [3.257, 5.638, 7.846], [-0.0, 2.872, 8.686], [-2.487, 7.18, 8.686], [4.974, 2.872, 8.686], [2.487, 7.18, 8.686], [-0.001, -0.002, 9.275], [-2.481, 4.303, 9.277], [4.967, -0.004, 9.276], [2.485, 4.313, 9.279], [1.519, 2.895, 10.134], [-0.923, 7.157, 10.175], [6.51, 2.86, 10.087], [4.005, 7.162, 10.074], [-0.759, 4.232, 10.181], [-3.235, 8.499, 10.073], [4.215, 4.205, 10.09], [1.705, 8.476, 10.132], [-0.773, 1.561, 10.073], [-3.227, 5.85, 10.129], [4.197, 1.547, 10.086], [1.681, 5.829, 10.193], [2.483, 1.426, 11.075], [-0.009, 5.742, 11.142], [7.468, 1.43, 11.073], [4.974, 5.749, 11.074], [-0.0, 2.844, 11.462], [-2.505, 7.186, 11.459], [4.976, 2.868, 11.425], [2.506, 7.185, 11.463], [0.933, 1.46, 12.306], [-1.57, 5.836, 12.52], [5.921, 1.496, 12.314], [3.427, 5.79, 12.304], [3.224, 0.061, 12.297], [0.705, 4.3, 12.575], [8.209, 0.07, 12.311], [5.686, 4.375, 12.324], [3.317, 2.728, 12.322], [0.888, 7.052, 12.559], [8.278, 2.754, 12.298], [5.782, 7.071, 12.314], [4.973, 8.61, 12.866], [7.421, 4.271, 12.794], [-0.009, 8.667, 12.796], [2.552, 4.285, 12.8], [4.994, 2.817, 15.122], [2.315, 2.153, 15.083], [-0.37, 1.48, 15.073], [6.91, 0.827, 15.079], [3.089, 4.81, 15.148], [0.363, 4.121, 14.828], [7.664, 3.452, 15.12], [1.139, 6.782, 14.842], [-1.538, 6.156, 14.873], [5.737, 5.471, 15.078], [4.21, 0.189, 15.139], [-3.428, 8.127, 15.082], [3.831, 7.448, 15.09], [6.6, 2.376, 17.428], [3.908, 1.707, 17.43], [1.239, 1.054, 17.401], [8.502, 0.405, 17.403], [4.68, 4.368, 17.422], [1.991, 3.713, 17.399], [-0.635, 3.09, 17.34], [2.734, 6.368, 17.395], [0.107, 5.702, 17.234], [-2.564, 5.035, 17.376], [0.847, 8.321, 17.38], [-1.825, 7.63, 17.376], [5.437, 7.007, 17.4], [8.165, 1.935, 19.674], [5.486, 1.272, 19.674], [2.808, 0.609, 19.674], [0.129, -0.053, 19.674], [6.252, 3.923, 19.674], [3.573, 3.26, 19.674], [0.895, 2.598, 19.674], [4.338, 5.912, 19.674], [1.66, 5.249, 19.674], [-1.019, 4.586, 19.674], [2.425, 7.9, 19.674], [-0.253, 7.237, 19.674], [-2.932, 6.574, 19.674], [5.104, 2.819, 21.94], [2.425, 2.156, 21.94], [-0.253, 1.493, 21.94], [7.017, 0.83, 21.94], [3.19, 4.807, 21.94], [0.512, 4.144, 21.94], [7.782, 3.481, 21.94], [1.277, 6.795, 21.94], [-1.401, 6.132, 21.94], [5.869, 5.47, 21.94], [4.338, 0.168, 21.94], [-3.315, 8.121, 21.94], [3.956, 7.458, 21.94]]}, "structure_relaxed_by_DFT": {"cell_angstrom": [[9.949, 0.0, 0.0], [-4.974, 8.616, 0.0], [0.0, 0.0, 27.44]], "elements": ["Ga", "Ga", "Ga", "Ga", "O", "O", "O", "O", "O", "O", "O", "O", "O", "O", "O", "O", "Ga", "Ga", "Ga", "Ga", "Ga", "Ga", "Ga", "Ga", "O", "O", "O", "O", "O", "O", "O", "O", "O", "O", "O", "O", "Ga", "Ga", "Ga", "Ga", "Ga", "Ga", "Ga", "Ga", "O", "O", "O", "O", "O", "O", "O", "O", "O", "O", "O", "O", "Ga", "Ga", "Ga", "Ga", "Ga", "Ga", "Ga", "Ga", "O", "O", "O", "O", "O", "O", "O", "O", "O", "O", "O", "O", "Ga", "Ga", "Ga", "Ga", "Pt", "Pt", "Pt", "Pt", "Pt", "Pt", "Pt", "Pt", "Pt", "Pt", "Pt", "Pt", "Pt", "Pt", "Pt", "Pt", "Pt", "Pt", "Pt", "Pt", "Pt", "Pt", "Pt", "Pt", "Pt", "Pt", "Pt", "Pt", "Pt", "Pt", "Pt", "Pt", "Pt", "Pt", "Pt", "Pt", "Pt", "Pt", "Pt", "Pt", "Pt", "Pt", "Pt", "Pt", "Pt", "Pt", "Pt", "Pt", "Pt", "Pt", "Pt", "Pt"], "positions_angstrom": [[-0.002, 2.869, 5.5], [-2.49, 7.177, 5.5], [4.972, 2.869, 5.5], [2.485, 7.177, 5.5], [4.035, 1.371, 5.609], [1.548, 5.679, 5.609], [9.01, 1.371, 5.609], [6.523, 5.679, 5.609], [1.764, 2.808, 5.609], [-0.723, 7.116, 5.609], [6.739, 2.808, 5.609], [4.252, 7.116, 5.609], [1.656, 0.123, 5.609], [-0.831, 4.431, 5.609], [6.63, 0.123, 5.609], [4.143, 4.431, 5.609], [4.973, 8.614, 6.5], [7.46, 4.306, 6.5], [-0.002, 8.614, 6.5], [2.485, 4.306, 6.5], [2.486, 1.434, 6.855], [-0.002, 5.742, 6.855], [7.46, 1.434, 6.855], [4.973, 5.742, 6.855], [3.435, 0.001, 7.846], [0.948, 4.309, 7.846], [8.409, 0.001, 7.846], [5.922, 4.309, 7.846], [8.228, 2.973, 7.846], [5.741, 7.281, 7.846], [3.254, 2.973, 7.846], [0.767, 7.281, 7.846], [0.77, 1.33, 7.846], [-1.717, 5.638, 7.846], [5.744, 1.33, 7.846], [3.257, 5.638, 7.846], [0.0, 2.872, 8.686], [-2.487, 7.18, 8.686], [4.974, 2.872, 8.686], [2.487, 7.18, 8.686], [0.001, -0.001, 9.262], [-2.479, 4.302, 9.264], [4.968, -0.006, 9.265], [2.487, 4.314, 9.265], [1.526, 2.887, 10.114], [-0.923, 7.151, 10.151], [6.508, 2.861, 10.078], [4.01, 7.164, 10.062], [-0.757, 4.231, 10.148], [-3.234, 8.501, 10.06], [4.216, 4.204, 10.08], [1.709, 8.488, 10.115], [-0.774, 1.559, 10.061], [-3.233, 5.848, 10.115], [4.198, 1.547, 10.077], [1.686, 5.837, 10.153], [2.482, 1.424, 11.048], [0.001, 5.735, 11.121], [7.471, 1.433, 11.049], [4.973, 5.752, 11.05], [0.004, 2.849, 11.436], [-2.499, 7.183, 11.435], [4.974, 2.87, 11.41], [2.504, 7.189, 11.436], [0.929, 1.459, 12.28], [-1.566, 5.832, 12.472], [5.924, 1.497, 12.294], [3.423, 5.79, 12.262], [3.227, 0.062, 12.26], [0.711, 4.325, 12.48], [8.215, 0.071, 12.284], [5.69, 4.38, 12.3], [3.311, 2.729, 12.3], [0.879, 7.059, 12.487], [8.279, 2.76, 12.259], [5.785, 7.076, 12.283], [4.975, 8.61, 12.859], [7.43, 4.274, 12.762], [-0.011, 8.659, 12.757], [2.539, 4.294, 12.759], [5.028, 2.824, 15.087], [2.362, 2.148, 15.008], [-0.331, 1.503, 15.04], [6.949, 0.848, 15.012], [3.112, 4.812, 15.099], [0.415, 4.137, 14.859], [7.7, 3.476, 15.084], [1.188, 6.802, 14.855], [-1.503, 6.148, 14.866], [5.76, 5.474, 15.006], [4.262, 0.182, 15.106], [-3.383, 8.127, 15.036], [3.864, 7.454, 15.041], [6.6, 2.376, 17.361], [3.906, 1.721, 17.363], [1.244, 1.052, 17.328], [8.51, 0.406, 17.33], [4.683, 4.376, 17.359], [1.982, 3.707, 17.315], [-0.645, 3.074, 17.298], [2.741, 6.375, 17.325], [0.095, 5.707, 17.197], [-2.579, 5.051, 17.303], [0.864, 8.336, 17.318], [-1.829, 7.651, 17.319], [5.434, 7.015, 17.327], [8.142, 1.938, 19.591], [5.464, 1.276, 19.591], [2.785, 0.613, 19.591], [0.107, -0.05, 19.591], [6.229, 3.927, 19.591], [3.551, 3.264, 19.591], [0.872, 2.601, 19.591], [4.316, 5.915, 19.591], [1.637, 5.252, 19.591], [-1.041, 4.589, 19.591], [2.403, 7.903, 19.591], [-0.276, 7.24, 19.591], [-2.954, 6.578, 19.591], [5.081, 2.822, 21.858], [2.403, 2.159, 21.858], [-0.276, 1.496, 21.858], [6.994, 0.834, 21.858], [3.168, 4.81, 21.858], [0.489, 4.148, 21.858], [7.76, 3.485, 21.858], [1.255, 6.799, 21.858], [-1.424, 6.136, 21.858], [5.846, 5.473, 21.858], [4.316, 0.171, 21.858], [-3.337, 8.124, 21.858], [3.933, 7.461, 21.858]]}, "notes_on_the_results": {"warnings": ["The ceramic's top, from which the height is taken, is at its highest Ga, and 0.42 Å above the bare face's. Of the atoms in its outer 1 Å, 4 of 8 Ga have risen by 0.32 to 0.42 Å and 3 of 12 O have risen by 0.13 to 0.15 Å. The rest have kept their heights within 0.1 Å."]}, "run_times": ["search of a film's placings with PET-MAD (132 atoms): 82 s on 16 vCPUs (AMD EPYC).", "r²SCAN+rVV10 relaxation of a slab, 5 runs (52 to 132 atoms): 63 to 526 s each on 16 vCPUs (AMD EPYC, Intel Xeon).", "r²SCAN+rVV10 levels of a slab (132 atoms): 295 s on 16 vCPUs (Intel Xeon)."]}